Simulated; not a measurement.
{"material": "amorphous Zn₇₇Sn₁₃Al₁₀ oxide", "family": "amorphous oxide semiconductors", "design": {"base": "Zn", "second": "Sn", "second_percent": 13, "third": "Al", "third_percent": 10, "fourth": null, "fourth_percent": 0}, "nominal_atomic_percent": {"Al": 4.59, "O": 54.13, "Sn": 5.96, "Zn": 35.32}, "method": "The learned potential PET-MAD-S 1.6 cooled 6 melts of about 97 atoms (starting temperature 2400 to 2700 K) at 52 to 170 K/ps, with its pressure corrected to DFT's, to 45% of their starting temperature, and then to 300 K in a few ps. r²SCAN+rVV10 then relaxed each glass's atoms and volume at 0 K. Springs kept the hot anions from pairing. So fast a quench leaves more disorder than a real glass has, and the composition may really crystallise or unmix. VASP then calculated the cells in r²SCAN+rVV10 at one k-point, without spin. A cell counts as relaxed if no force is over 0.15 eV/Å. A learned potential proposes how the ions follow a strain or a field, and directions in which it slides are pinned. That can leave one cell's modulus a fifth too high. The moduli are Voigt's averages, an upper bound. Neighbours are counted within 1.32 times the cation's usual distance to its three nearest anions, and their means are over the cations. The mean bond length averages each kind of bond's median. The formation energy is from the elements' crystals and molecules, whose runs had their own cutoff and k-meshes, with no correction. The electrons' responses are plain r²SCAN's. ε∞ is from our DFT code, by perturbation theory on a 3×3×3 mesh, with the cells as VASP had relaxed them. The ions' part of κ is VASP's, with Born charges from a finite field at one k-point. The spectrum is VASP's, of independent electrons on a 3×3×3 mesh, with the empty bands raised by HSE06's shift. Tauc's line is fitted where α is 30,000 to 200,000 per cm, and no gap is given where it ends well below the cells' lowest transitions. The index is at 633 nm, from our DFT code's ε∞, with that spectrum's dispersion.", "check_against_measurements": {"summary": "Against measurements on dense films and bulk glasses of oxides and oxynitrides, this method's mean error, and its root-mean-square error in a change, were: density 1% low and 5% (45 cases); Young's modulus 18% low and 21% (29 cases); index 1% high and 3% (34 cases); dielectric constant κ 3% low and 37% (76 cases); Tauc gap 13% low and 23% (31 cases, and 1 with no value). Over amorphous materials of all sorts, they were 1% high and 2% for 50 bond lengths, and 1% high and 13% for 53 coordination numbers. No formation energy or thermal conductivity was compared. Those cases had ε∞ from VASP's finite field at one k-point, so the index and κ with our DFT code's ε∞ haven't been compared with measurements.", "properties": {"density": {"bar": "met", "least_change_taken_as_resolved": "12%"}, "Young's modulus": {"bar": "missed, with an error in a change of 21% (23% among films), against a bar of 11% and 64% for predicting no change", "least_change_taken_as_resolved": "26%"}, "refractive index": {"bar": "missed, with an error in a change of 4.1% among films, against a bar of 3.5% and 19% for predicting no change", "least_change_taken_as_resolved": "7%"}, "dielectric constant κ": {"bar": "missed, with an error in a change of 37% (45% among films), against a bar of 15% and 90% for predicting no change", "least_change_taken_as_resolved": "57%"}, "mean bond length": {"bar": "missed, with an error in a change of 2.7% among films, against a bar of 2% and 22% for predicting no change", "least_change_taken_as_resolved": "4%"}, "mean coordination number": {"bar": "missed, with an error in a change of 13% (15% among films), against a bar of 10% and 69% for predicting no change", "least_change_taken_as_resolved": "17%"}}}, "density_g_per_cm3": {"mean": 5.542, "standard_error": 0.042, "cells": 6}, "youngs_modulus_gpa": {"mean": 99.188, "standard_error": 4.742, "cells": 6}, "refractive_index": {"mean": 2.065, "standard_error": 0.01, "cells": 4}, "static_dielectric_constant": {"mean": 13.395, "standard_error": 0.565, "cells": 4}, "mean_coordination": {"mean": 4.418, "standard_error": 0.038, "cells": 6}, "mean_bond_length_angstrom": {"mean": 1.977, "standard_error": 0.004, "cells": 6}, "formation_energy_ev_per_atom": {"mean": -1.77, "standard_error": 0.014, "cells": 6}, "reuss_lower_bound_on_youngs_modulus_gpa": 87.338, "neighbours": {"Al": {"O": {"number": 4.346, "median_distance_angstrom": 1.783}}, "O": {"Al": {"number": 0.358, "median_distance_angstrom": 1.783}, "Sn": {"number": 0.627, "median_distance_angstrom": 2.062}, "Zn": {"number": 2.763, "median_distance_angstrom": 1.983}}, "Sn": {"O": {"number": 5.657, "median_distance_angstrom": 2.062}}, "Zn": {"O": {"number": 4.217, "median_distance_angstrom": 1.983}}}, "notes_on_the_results": {"remarks": ["2 of the 6 melts showed Bragg peaks at first, and ended amorphous only when cooled again, faster.", "HSE06's highest filled and lowest empty levels at Γ, which may be a defect's, lie 2.50, 2.30, 2.68, 2.54 eV apart in the cells. It puts the six levels on each side of the gap 1.26 eV further apart, on average, than r²SCAN does.", "No Tauc gap is given, since the fitted line ends below the cells' lowest transitions.", "The cells' own indices are 2.073, 2.090, 2.046, 2.051, and those cells' mean density is 5.569 g/cm³."]}, "run_times": ["r²SCAN response to a field in our DFT code, 4 runs (96 to 100 atoms): 24 to 32 s each on one H100."]}